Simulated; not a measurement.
{"formula": "La2GaAl3", "space_group": "Fmmm", "property": "optical response and colour of a metal", "method": {"name": "r²SCAN", "program": "dft", "known_error": "In our tests on 21 metals, its reflectance near 633 nm missed the measured one by 4 percentage points in the median, but by 19 to 28 in copper, TiN and AuAl₂, and in an earlier test by 38 in VN."}, "notes": ["The spectrum is that of independent particles, without local fields or spin–orbit coupling. The free electrons' damping isn't calculated, but taken as 0.1 eV. The transitions between bands are smeared by 0.1 eV, and their lifetimes, which would smooth peaks and dips, are left out.", "A reflectance is a flat surface's at normal incidence, and the colour is that of its mirror reflection in daylight. They and ε are means over polarisations. The film is free-standing and has that mean ε, and the sunlight is AM1.5G. The sphere is far smaller than the wavelength, and a value for a range is a mean over photon energy. The dip is the lowest clear local minimum from 390 to 750 nm, and its place is only rough.", "r²SCAN misplaces the f levels of La, so the transitions from or to them are unreliable.", "The lowest plasmon is taken as the first energy at which ε₁ rises through zero with an ε₂ under 2, or under 5 if that zero is sharp. The strongest peak of energy loss can lie far higher. Over 8 eV ε₁ often grazes zero, so the plasmon can be many eV wide, and another zero could have counted. Its energy hasn't been tested against measurement."], "values": {"unscreened_plasma_energy_of_free_electrons_eV": 3.52, "least_unscreened_plasma_energy_over_polarisations_eV": 2.93, "polarisation_of_plasmon_and_onset": "along a", "lowest_plasmon_eV": 12.63, "interband_onset_eV": null, "reflectance_percent": {"450 nm": 50, "550 nm": 47, "633 nm": 46, "650 nm": 46}, "permittivity_at_633_nm": {"ε1": 4.7, "ε2": 16}, "dip_in_reflectance": {"wavelength_nm": 580, "reflectance_percent": 46}, "interband_ε2": {"0.5 eV": 12, "0.75 eV": 13, "1 eV": 16, "1.25 eV": 22, "1.5 eV": 19, "2 eV": 16, "3 eV": 13, "5 eV": 9.6}, "colour_CIELAB": {"L*": 74, "a*": 0, "b*": -3, "C*": 3}, "sunlight_absorbed_by_an_opaque_piece_percent": 50, "daylight_through_a_10_nm_film_percent": 27, "width_of_hyperbolic_range_eV": 0.0, "absorption_of_a_small_sphere_in_water_um2_per_um3": {"400 to 700 nm": 15, "700 to 1350 nm": 5.6}, "mean_interband_ε2_from_800_to_2500_nm": 16}, "structure": {"cell": {"a": 8.823, "b": 8.995, "c": 15.268}, "sites": [["La", "8f", 0.25, 0.25, 0.25], ["La", "8h", 0, 0.2484, 0], ["Ga", "8i", 0, 0, 0.1669], ["Al", "8i", 0, 0, 0.3317], ["Al", "16n", 0.2481, 0, 0.0843]], "relaxed_in": "r²SCAN", "starting_structure": "a calculated one from the Alexandria database"}, "ground_state": {"method": "r²SCAN", "program": "dft", "energy_above_hull_meV_per_atom": 16, "magnetic_order": "none"}, "notes_on_the_results": {"notes": ["The free electrons' plasma energy is 3.52 eV (3.8 along a, 2.9 along b and 3.7 along c). The plasmon is given for light polarised along a, where the crystal conducts best. That polarisation's ε₁ first rises through zero at 0.74 eV, but with an ε₂ of 18 that is too damped to count as a plasmon. The lowest zero that is sharp, or has little loss, is the plasmon at 12.63 eV.", "Up to 8 eV, the mean ε₂ of the transitions between bands has local peaks of 24 at 1.3 eV and 11 at 4.7 eV. For light polarised along a, the ε₂ of the transitions between bands is already over 1 at 0.3 eV, the lowest energy that is looked at, so no onset is given. A clear window, in which it stays under 1 just above the plasmon, is looked for only where the plasmon lies under 5 eV.", "At 633 nm, depending on the polarisation, it reflects 45% along a, 49% along b and 45% along c, a contrast of 4 points.", "The absorption of a small sphere of it in water has no strong, clear peak between 0.5 and 5 eV, but rises to 55 μm² per μm³ by 5 eV. The sphere's plasmon needs ε₁ near −3.5 and a small ε₂.", "From 3.04 eV to 3.96 eV, ε₁ is negative for one polarisation and positive for another, and that is the widest of several such stretches. But to count as hyperbolic it has to be larger in size than ε₂ in both, and no such range is 0.05 eV wide. Within that stretch it comes nearest at 3.36 eV, where ε is −2.7 + 12i along a, 2.5 + 11i along b and −3.2 + 13i along c."]}, "run_times": {"this_property": ["r²SCAN single point with independent-particle optics (12 atoms, 200 k-points, 100-point k-mesh for the optics, 178 bands, k·p interpolation between the k-points): 2.2 min on 4 vCPUs (Intel Xeon)."]}}